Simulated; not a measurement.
{"formula": "HgGeS", "space_group": "Pmmn", "property": "relaxed structure and formation energy", "method": {"name": "r²SCAN+rVV10", "program": "our DFT code", "known_error": "On compounds with a large volume per atom in our tests, it missed measured formation enthalpies by 0.06 eV per atom and volumes by 1.7% on average. Its competing phases and elements may have used any of our builds. Put on one zero, their energies agreed within 0.13 meV per atom in nine of ten, but about one magnetic run in fifty ended in another state."}, "notes": ["DFT took every step of the relaxation. No distortion of lower symmetry was looked for, except any that an order of spins or orbitals brings, so the crystal may be unstable against one.", "The values with spin–orbit coupling rest on a further run, with no atom moved. All the others leave it out. In our tests on six compounds, our DFT code and VASP differed by 0.01 eV per atom on average in the coupling's effect on the formation energy.", "The hull is built from a list of measured and predicted phases of these elements, in the same method. Most of those were relaxed by a learned potential and then loosely by DFT, which in a few left the potential's cell as it was.", "The states at the Fermi level are averaged over about 0.1 eV."], "values": {"formation_energy_eV_per_atom": -0.117, "energy_above_hull_meV_per_atom": 83, "cohesive_energy_eV_per_atom": 2.74, "band_gap_eV": 0.0, "states_at_fermi_level_per_eV_per_atom": 0.05, "unenhanced_sommerfeld_coefficient_mJ_per_K2_per_mol_of_atoms": 0.12, "density_g_per_cm3": 7.11, "volume_Å3_per_atom": 23.76, "magnetic_order": "none", "formation_energy_with_spin_orbit_eV_per_atom": -0.101, "band_gap_with_spin_orbit_eV": 0.0, "states_at_fermi_level_with_spin_orbit_per_eV_per_atom": 0.06, "dimensions_of_bonding": 3, "is_polar": false, "nearest_neighbours_Å": {"Ge–S": 2.42, "Hg–Ge": 3.15}, "neighbours": {"Hg": "2 Ge at 3.15 Å and 6 Hg (4 at 3.27 and 2 at 3.52 Å)", "Ge": "4 S (2 at 2.42 and 2 at 2.68 Å) and 2 Hg at 3.15 Å [GeS₄, with angles of 89, 93 and 178°]", "S": "4 Ge (2 at 2.42 and 2 at 2.68 Å)"}, "shortest_distances_of_other_pairs_Å": {"Ge–Ge": 3.52}, "lowest_mixture_of_other_formulas": [{"formula": "GeS2", "space_group": "I-42d", "share_of_atoms": 0.5, "formation_energy_eV_per_atom": -0.399, "structure_is_from": "the Materials Project"}, {"formula": "Hg", "share_of_atoms": 0.333}, {"formula": "Ge", "share_of_atoms": 0.167}], "energy_above_that_mixture_meV_per_atom": 83}, "structure": {"origin_choice": 2, "cell": {"a": 3.516, "b": 5.369, "c": 7.551}, "sites": [["Hg", "2a", 0.25, 0.25, 0.0412], ["Ge", "2b", 0.25, 0.75, 0.6125], ["S", "2a", 0.25, 0.25, 0.6069]], "relaxed_in": "r²SCAN+rVV10", "before_relaxation": {"source": "a calculated one from the Alexandria database", "space_group": "P2_1/m", "cell": {"a": 5.493, "b": 3.559, "c": 8.196, "beta": 96.37}, "sites": [["Hg", "2e", 0.2394, 0.25, 0.4424], ["Ge", "2e", 0.7406, 0.25, 0.8962], ["S", "2e", 0.2303, 0.25, 0.9001]]}}, "notes_on_the_results": {"notes": ["The crystal's relaxation began in space group P2_1/m with 6 atoms in the primitive cell, and ended within 0.03 Å of the higher symmetry of space group Pmmn.", "Through its 4 S, Ge shares edges with 4 Ge, and corners with 4 Ge (Ge–S–Ge 93 to 178°). That count leaves out Hg.", "The formation energy is relative to solid Hg, diamond Ge and orthorhombic S₈.", "No other structure of this formula was found to lie lower.", "No lower state came from starting with parallel spins.", "It has no gap, as the valence and conduction bands overlap, by at least 0.34 eV.", "With spin–orbit coupling it has no gap, as the valence and conduction bands overlap by at least 0.41 eV. Without it there is none, as they overlap by at least 0.34 eV. The two overlaps come from different k-points, so a change in them needn't all be the coupling's."]}, "run_times": {"relaxation_and_ground_state": ["The learned potential PET-MAD, first guess at the structure, which DFT may not use (6 atoms): 14 s on 4 vCPUs (Intel Xeon).", "Our DFT code, r²SCAN+rVV10 single point, 7 runs (6 atoms): from 4 s (240 k-points, light settings) to 16 s (288 k-points) on 4 vCPUs, summing to 64 s.", "Our DFT code, r²SCAN+rVV10 relaxation, 7 runs (6 atoms): from 11 s (60 k-points, 7 steps) to 32 s (280 k-points, 9 steps) on 4 vCPUs, summing to 2.2 min.", "Our DFT code, r²SCAN+rVV10 relaxation (6 atoms, 616 k-points, 5 steps): 12 s on 16 vCPUs (AMD EPYC).", "Our DFT code, r²SCAN+rVV10 single point with band energies, 3 runs (6 atoms, 320 k-points): from 11 s (bands at 29 k-points) to 53 s (bands at 1,436 k-points) on 4 vCPUs, summing to 81 s.", "Our DFT code, r²SCAN+rVV10 single point with density of states (6 atoms, 128 k-points, 1,024-point k-mesh for the density of states): 15 s on 4 vCPUs (AMD EPYC).", "Our DFT code, r²SCAN+rVV10+SOC single point with density of states (6 atoms, 128 k-points, 1,024-point k-mesh for the density of states): 3 s on one H100 GPU.", "Our DFT code, r²SCAN+rVV10+SOC single point with band energies (6 atoms, 128 k-points, bands at 16 k-points): 22 s on 4 vCPUs (Intel Xeon 6975P-C).", "Together these used 25 vCPU-minutes and 3 s of an H100."]}}